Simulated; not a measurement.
{"formula": "C7H5O2Cl", "space_group": "P-1", "property": "band gap under pressure", "method": {"name": "r²SCAN+rVV10, from cells of slightly less and more volume with the shape and atoms relaxed, at 0 K", "program": "dft", "known_error": "In our tests of r²SCAN on nine mostly stiff crystals without moments, the gap's dE/d ln V was on average 1.0 eV from the measured one and its dE/dP 7 meV per GPa, though a soft crystal's error per GPa can be many times that."}, "notes": ["Its molecules, chains or layers are only weakly bound to one another, so the modulus, and any slope per GPa, is rough.", "The remaining notes are on the crystal's structure and ground state.", "In a crystal of molecules, the gap in r²SCAN+rVV10 was typically 35 to 45% narrower than by G₀W₀ in our tests."], "values": {"gap_slope_with_pressure_meV_per_GPa": -156, "gap_slope_with_log_volume_eV": 1.94, "least_direct_gap_slope_with_log_volume_eV": 1.99, "hydrostatic_bulk_modulus_GPa": 12.4}, "structure": {"cell": {"a": 3.7, "b": 5.996, "c": 14.122, "alpha": 91.7, "beta": 94.12, "gamma": 93.64}, "sites": [["C", "2i", 0.1022, 0.1782, 0.2427], ["C", "2i", 0.1671, 0.0363, 0.1675], ["C", "2i", 0.1901, 0.1129, 0.3345], ["C", "2i", 0.3204, 0.8331, 0.1842], ["C", "2i", 0.3399, 0.9102, 0.3531], ["C", "2i", 0.3982, 0.6846, 0.1044], ["C", "2i", 0.4065, 0.7709, 0.2772], ["H", "2i", 0.0189, 0.6648, 0.77], ["H", "2i", 0.1006, 0.0836, 0.0953], ["H", "2i", 0.3465, 0.6387, 0.9687], ["H", "2i", 0.4047, 0.8635, 0.4254], ["H", "2i", 0.4726, 0.3865, 0.7101], ["O", "2i", 0.2756, 0.7462, 0.0202], ["O", "2i", 0.432, 0.4847, 0.8836], ["Cl", "2i", 0.1067, 0.2892, 0.4291]], "relaxed_in": "r²SCAN+rVV10", "starting_structure": "a measured one from the Crystallography Open Database"}, "ground_state": {"method": "r²SCAN+rVV10", "program": "dft", "energy_above_hull_meV_per_atom": 208, "band_gap_eV": 3.46, "magnetic_order": "none"}, "notes_on_the_results": {"notes": ["With 2% less and more volume (steps of 0.02 in ln V), and the shape and atoms relaxed, the pressure changes by +0.27 and −0.23 GPa, which is a bulk modulus of 12.4 GPa. Each 1% of volume changes a by 0.43%, b by 0.43% and c by 0.14%, and the angles too.", "The r²SCAN+rVV10 gap changes by −40 meV when squeezed and by +38 meV when stretched, so dE/d ln V is 1.94 eV and dE/dP is −156.1 meV per GPa.", "The least direct gap changes by −41 meV when squeezed and by +39 meV when stretched, so its dE/d ln V is 1.99 eV and its dE/dP is −160.2 meV per GPa.", "The remaining notes are on the crystal's structure and ground state.", "Its volume ends 6% smaller than in the measured structure from which it began. The calculation leaves out thermal and zero-point expansion."]}, "run_times": {"this_property": ["r²SCAN+rVV10 relaxation in a fixed cell, 11 runs (30 atoms, 128 k-points): from 8 s (1 step) to 82 s (4 steps) on 16 vCPUs, summing to 7.5 min.", "r²SCAN+rVV10 single point with band energies, 3 runs (30 atoms, 30 k-points, bands at 56 k-points): 5 to 11 s each on 16 vCPUs, summing to 26 s.", "Together these used 2.1 vCPU-hours."]}}